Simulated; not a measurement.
{"formula": "LiTaO3", "space_group": "R3c", "property": "a dopant's or impurity's charge states, levels and formation energy", "of": {"defect": "Fe on Li's site"}, "series": ["Guests on Li's site in LiTaO3 (R3c)", "Fe on Li's site in different crystals"], "results": {"r²SCAN": {"method": {"name": "r²SCAN supercell at one k-point, searched from several starting structures in PBEsol, corrected for its size, and set against HSE06's band edges, with the energies of the states that are stable or nearly so from a larger supercell of 190 atoms", "program": "VASP 6.6.1 for the supercells and the alignment of the band edges, and our DFT code for the host's permittivities, gap in HSE06 and competing phases, with our own scripts for the search, the relaxations and the size correction", "known_error": "As it's run here, against 45 measured levels of 3d metals on a site (19 in Si or Ge), this method was 0.21 eV off on average, or 17% of the gap (101% at worst), and mostly too high, where guessing mid-gap is 24% off. Any that it didn't find in the gap (8) count as at its edge. That missed our pass mark, since it often mistook the change from one guest to another. As it's run here, 30 levels of 3d metals were 0.19 eV from measured ones on average, or 22% of their mean depth, and mostly too high. Any that it didn't find in the gap (1) count as at its edge. The tests of the method as it's run here weren't blind: the calculation, and our rules for which values count, were refined after results on those cases had been seen, though nothing was fitted to them. With earlier builds and no larger supercell, a blind test passed our mark on 28 levels of Ti to Cu, nearly all in tetrahedral semiconductors, whose depths were 0.18 eV from measured ones on average (21% of the mean depth), though both in gaps of over 3.5 eV were 0.8 eV too high. Formation energies were checked only for 8 interstitial 3d metals in Si, and were 0.43 eV (16%) from measured ones on average, and mostly too low.", "formation_energies": "They are VASP's, all lowered by 0.13 eV, which is our DFT code's difference from it on single points at a charge of +2, each with its own elements. That is because VASP's PAW files here are lighter. At a charge of +4 the shifted energy still lies about 0.19 eV above our DFT code's."}, "values": {"host_band_gap_in_HSE06_eV": 5.44, "stable_charges": [4, 2, 1, 0, -1], "further_charges_may_be_stable": true, "transition_levels": [{"charges": "+4/+2", "above_valence_band_eV": 1.36, "below_conduction_band_eV": 4.08}, {"charges": "+2/+1", "above_valence_band_eV": 3.31, "below_conduction_band_eV": 2.13}, {"charges": "+1/0", "above_valence_band_eV": 4.62, "below_conduction_band_eV": 0.82}, {"charges": "0/-1", "above_valence_band_eV": 5.04, "below_conduction_band_eV": 0.39}], "formation_energy_with_fermi_level_at_valence_band_top_eV": {"+4": -9.39, "+3": -7.95, "+2": -6.66, "+1": -3.35, "0": 1.26, "-1": 6.31}, "formation_energy_with_fermi_level_in_mid_gap_eV": -1.23, "growth_for_these_energies": {"favours_the_defect": "most", "chemical_potentials_from_elements_at_0_K_eV": {"Fe": 0.0, "Li": -2.4}, "in_equilibrium_with": ["elemental Fe", "solid FeTa₂O₆ from the Materials Project"]}, "unpaired_electrons": {"+4": 3, "+2": 5, "+1": 4, "0": 3, "-1": 2}, "capture_of_a_carrier": {"charge_before": 1, "captures": "hole", "zero_phonon_line_eV": 3.31, "relaxation_energy_eV": 0.94, "mean_phonon_energy_meV": 69, "huang_rhys_factor": 13.6, "classical_barrier_to_nonradiative_capture_eV": 1.5, "emission_peak_if_radiative_eV": 2.37, "emission_width_at_300_K_eV": 0.64}}, "bader_charges": {"method": "Bader's partition of r²SCAN's density in our DFT code, on VASP's structures and spins, in units of e. They are usually much smaller than formal charges.", "by_the_cell's_charge": {"+4": {"guest": 1.98, "atom_that_it_replaces": 0.91, "nearest_neighbours": [{"element": "O", "count": 6, "mean_charge": -1.15, "in_the_perfect_crystal": -1.32}]}, "+2": {"guest": 1.87, "atom_that_it_replaces": 0.91, "nearest_neighbours": [{"element": "O", "count": 6, "mean_charge": -1.3, "in_the_perfect_crystal": -1.32}]}, "+1": {"guest": 1.5, "atom_that_it_replaces": 0.91, "nearest_neighbours": [{"element": "O", "count": 6, "mean_charge": -1.32, "in_the_perfect_crystal": -1.32}]}, "0": {"guest": 1.2, "atom_that_it_replaces": 0.91, "nearest_neighbours": [{"element": "O", "count": 6, "mean_charge": -1.32, "in_the_perfect_crystal": -1.32}]}, "−1": {"guest": 1.04, "atom_that_it_replaces": 0.91, "nearest_neighbours": [{"element": "O", "count": 6, "mean_charge": -1.32, "in_the_perfect_crystal": -1.32}]}}}, "second_code": {"method": "Our DFT code repeated the stable states in r²SCAN as single points on VASP's structures and spins, with its own PAW files and its own energies of the elements. It then searched each for a lower electronic state, with the spin free and the atoms held. The structures, the band edges, any change in a larger supercell and any hydrogen-like estimate are taken from the first calculation, so those aren't checked.", "levels_above_valence_band": {"(+4/+2)": {"VASP_eV": 1.36, "dft_eV": 1.46, "difference_as_percent_of_the_gap": 1.8}, "(+2/+1)": {"VASP_eV": 3.31, "dft_eV": 3.37, "difference_as_percent_of_the_gap": 1.1}, "(+1/0)": {"VASP_eV": 4.62, "dft_eV": 4.67, "difference_as_percent_of_the_gap": 1.0}, "(0/−1)": {"VASP_eV": 5.04, "dft_eV": 5.1, "difference_as_percent_of_the_gap": 1.0}}, "formation_energy_from_the_elements_in_mid_gap": {"VASP_eV": 1.3, "dft_eV": 1.17, "difference_as_percent": -10.0}, "search_by_charge": {"+4": "It found no state more than 0.05 eV lower.", "+2": "It found no state more than 0.05 eV lower.", "+1": "It found no state more than 0.05 eV lower.", "0": "It found no state more than 0.05 eV lower.", "−1": "It found no state more than 0.05 eV lower."}}}, "HSE06": {"method": {"name": "HSE06 supercell at one k-point, with the atoms relaxed from where r²SCAN left them after a search in PBEsol, and also from where the other hybrid did, and corrected for its size, with r²SCAN's changes of energy in a larger supercell of 190 atoms", "program": "Our DFT code, after the semilocal runs in VASP 6.6.1, with our own scripts for the search, the relaxations and the size correction", "known_error": "As it's run here, against 45 measured levels of 3d metals on a site (19 in Si or Ge), this method was 0.18 eV off on average, or 16% of the gap (101% at worst), where guessing mid-gap is 24% off. Any that it didn't find in the gap (7) count as at its edge. That missed our pass mark, since it often mistook the change from one guest to another. As it's run here, 30 levels of 3d metals were 0.18 eV from measured ones on average, or 21% of their mean depth. Any that it didn't find in the gap (5) count as at its edge. The tests of the method as it's run here weren't blind: the calculation, and our rules for which values count, were refined after results on those cases had been seen, though nothing was fitted to them."}, "values": {"host_band_gap_eV": 5.43, "stable_charges": [4, 2, 1, 0], "further_charges_may_be_stable": true, "transition_levels": [{"charges": "+4/+2", "above_valence_band_eV": 0.82, "below_conduction_band_eV": 4.61}, {"charges": "+2/+1", "above_valence_band_eV": 3.11, "below_conduction_band_eV": 2.31}, {"charges": "+1/0", "above_valence_band_eV": 5.09, "below_conduction_band_eV": 0.34}], "capture_of_a_carrier": {"charge_before": 1, "captures": "hole", "zero_phonon_line_eV": 3.11, "relaxation_energy_eV": 1.08, "mean_phonon_energy_meV": 70, "huang_rhys_factor": 15.3, "classical_barrier_to_nonradiative_capture_eV": 0.96, "emission_peak_if_radiative_eV": 2.04, "emission_width_at_300_K_eV": 0.69}}}, "DD-RSH-CAM": {"method": {"name": "DD-RSH-CAM supercell at one k-point, with the atoms relaxed from where r²SCAN left them after a search in PBEsol, and also from where the other hybrid did, and corrected for its size, with r²SCAN's changes of energy in a larger supercell of 190 atoms", "program": "Our DFT code, after the semilocal runs in VASP 6.6.1, with our own scripts for the search, the relaxations and the size correction", "known_error": "As it's run here, against 42 measured levels of 3d metals on a site (19 in Si or Ge), this method was 0.23 eV off on average, or 19% of the gap (89% at worst), where guessing mid-gap is 24% off. Any that it didn't find in the gap (7) count as at its edge. That missed our pass mark, since it often mistook the change from one guest to another. It gave no value for 3 more. As it's run here, 27 levels of 3d metals were 0.44 eV from measured ones on average, or 51% of their mean depth. We count that as a miss. Any that it didn't find in the gap (7) count as at its edge. It gave no value for 3 more, which may be the harder ones. The tests of the method as it's run here weren't blind: the calculation, and our rules for which values count, were refined after results on those cases had been seen, though nothing was fitted to them."}, "values": {"host_band_gap_eV": 6.54, "stable_charges": [4, 3, 2, 1, 0, -1], "further_charges_may_be_stable": true, "transition_levels": [{"charges": "+4/+3", "above_valence_band_eV": 1.12, "below_conduction_band_eV": 5.42}, {"charges": "+3/+2", "above_valence_band_eV": 1.18, "below_conduction_band_eV": 5.37}, {"charges": "+2/+1", "above_valence_band_eV": 4.25, "below_conduction_band_eV": 2.29}, {"charges": "+1/0", "above_valence_band_eV": 6.08, "below_conduction_band_eV": 0.46}, {"charges": "0/-1", "above_valence_band_eV": 6.19, "below_conduction_band_eV": 0.36}], "capture_of_a_carrier": {"charge_before": 1, "captures": "hole", "zero_phonon_line_eV": 4.25, "relaxation_energy_eV": 1.18, "mean_phonon_energy_meV": 72, "huang_rhys_factor": 16.6, "classical_barrier_to_nonradiative_capture_eV": 1.99, "emission_peak_if_radiative_eV": 3.07, "emission_width_at_300_K_eV": 0.73}}}}, "formation_energy_from_the_elements_in_mid_gap": {"about": "The guest comes from its element at 0 K, and any atom that it replaces returns to its own, so no compound limits their chemical potentials. The Fermi level is in the middle of HSE06's gap, and each method has its own lowest charge there. The elements have r²SCAN's structures and magnetic orders in each method, but for weak moments and moves worth under 0.05 eV, and any change that r²SCAN found in a larger supercell is added in each. Unless it's noted otherwise, the r²SCAN and rev-vdW-DF2 values are VASP's, shifted by our DFT code's difference from it on single points in r²SCAN. The HSE06 value comes from the same code and supercells as its levels, with no dispersion forces. The rev-vdW-DF2 value comes from single points in VASP on r²SCAN's structures and spins, at each charge within 0.5 eV of the lowest in r²SCAN. HSE06's and rev-vdW-DF2's formation energies haven't been checked against measurements. HSE06's value rests on elemental Fe, and a hybrid is poorly suited to a magnetic metal.", "r²SCAN": {"program": "VASP, shifted towards our DFT code", "charge": 2, "energy_eV": 1.17}, "HSE06": {"program": "our DFT code", "charge": 2, "energy_eV": 0.47, "by_charge_with_fermi_level_at_valence_band_top_eV": {"+4": -6.59, "+2": -4.95, "+1": -1.84, "0": 3.25}}, "rev-vdW-DF2": {"program": "VASP, shifted towards our DFT code", "charge": 2, "energy_eV": 1.93}, "agreement": {"on_the_sign": "they agree", "spread_eV": 1.46, "spread_as_percent_of_the_mean_size": 123}}, "explaining_quantities": {"about": "These are for the first supercell, and the charges that came out stable, except those whose energy is only an estimate. Each functional relaxes from the last one's structure, and stops once it's predicted to gain under 8 meV more (16 in r²SCAN, after its first step), so distances may be a few hundredths of an Å off its own minimum, or still the last one's. One k-point can split bonds that should be equal, by as much as 6% for a soft centre in a narrow gap, and so a splitting of that size doesn't show a real distortion. A guest's move off its site may be false too. Orbitals are Kohn–Sham ones at the supercell's one k-point, which misses the band edges, and count from that functional's own valence-band top with no correction for the cell's charge, so they aren't transition levels. The nearest atoms needn't all be bonded.", "host_band_edges_on_r²SCAN's_structure_with_the_mean_potentials_aligned": {"r²SCAN": {"valence_band_top_eV": 0.0, "conduction_band_bottom_eV": 4.33}, "HSE06": {"valence_band_top_eV": -0.72, "conduction_band_bottom_eV": 4.71}}, "host_static_permittivity_in_r²SCAN_principal_values": [34.2, 39.5, 39.5], "r²SCAN": {"moments_and_shares": "within VASP's atomic spheres", "nearest_atoms_of_the_replaced_atom_Å": {"O": [2.03, 2.03, 2.03, 2.27, 2.28, 2.28]}, "by_charge": {"+4": {"nearest_atoms_Å": {"O": [1.83, 1.84, 1.85, 1.92, 1.92, 1.93]}, "guest_off_its_site_Å": 0.27, "largest_move_of_a_host_atom_Å": 0.31, "the_cell's_moment_μB": 3, "moment_on_the_guest_μB": 2.48, "highest_filled_orbital": {"eV": -0.06, "percent_on_the_guest": 0}, "lowest_empty_orbital": {"eV": 1.35, "percent_on_the_guest": 76}}, "+2": {"nearest_atoms_Å": {"O": [1.95, 1.96, 1.96, 2.12, 2.13, 2.15]}, "guest_off_its_site_Å": 0.08, "largest_move_of_a_host_atom_Å": 0.11, "the_cell's_moment_μB": 5, "moment_on_the_guest_μB": 4.1, "highest_filled_orbital": {"eV": 0.41, "percent_on_the_guest": 32}, "lowest_empty_orbital": {"eV": 2.64, "percent_on_the_guest": 87}}, "+1": {"nearest_atoms_Å": {"O": [2.06, 2.07, 2.07, 2.15, 2.15, 2.15]}, "guest_off_its_site_Å": 0.17, "largest_move_of_a_host_atom_Å": 0.08, "the_cell's_moment_μB": 4, "moment_on_the_guest_μB": 3.65, "highest_filled_orbital": {"eV": 2.97, "percent_on_the_guest": 84}, "lowest_empty_orbital": {"eV": 4.08, "percent_on_the_guest": 80}}, "0": {"nearest_atoms_Å": {"O": [2.06, 2.13, 2.14, 2.16, 2.21, 2.22]}, "guest_off_its_site_Å": 0.3, "largest_move_of_a_host_atom_Å": 0.15, "the_cell's_moment_μB": 3, "moment_on_the_guest_μB": 3.23, "highest_filled_orbital": {"eV": 3.67, "percent_on_the_guest": 76}, "lowest_empty_orbital": {"eV": 4.44, "percent_on_the_guest": 8}}, "-1": {"nearest_atoms_Å": {"O": [2.15, 2.16, 2.16, 2.19, 2.19, 2.19], "Ta": [2.66]}, "guest_off_its_site_Å": 0.38, "largest_move_of_a_host_atom_Å": 0.2, "the_cell's_moment_μB": 2, "moment_on_the_guest_μB": 2.96, "highest_filled_orbital": {"eV": 3.88, "percent_on_the_guest": 56}, "lowest_empty_orbital": {"eV": 4.39, "percent_on_the_guest": 0}}}}, "HSE06": {"moments_and_shares": "Hirshfeld's and Voronoi's, in our DFT code", "nearest_atoms_of_the_replaced_atom_Å": {"O": [2.04, 2.04, 2.05, 2.28, 2.28, 2.29]}, "by_charge": {"+4": {"nearest_atoms_Å": {"O": [1.83, 1.83, 1.89, 1.89]}, "guest_off_its_site_Å": 0.31, "largest_move_of_a_host_atom_Å": 0.35, "the_cell's_moment_μB": 3, "moment_on_the_guest_μB": 2.76, "highest_filled_orbital": {"eV": -0.07, "percent_on_the_guest": 0}, "lowest_empty_orbital": {"eV": 2.51, "percent_on_the_guest": 38}}, "+2": {"nearest_atoms_Å": {"O": [1.96, 1.96, 1.97, 2.11, 2.12, 2.13]}, "guest_off_its_site_Å": 0.11, "largest_move_of_a_host_atom_Å": 0.13, "the_cell's_moment_μB": 5, "moment_on_the_guest_μB": 4.2, "highest_filled_orbital": {"eV": 0.1, "percent_on_the_guest": 14}, "lowest_empty_orbital": {"eV": 4.29, "percent_on_the_guest": 77}}, "+1": {"nearest_atoms_Å": {"O": [2.06, 2.08, 2.08, 2.18, 2.18, 2.19]}, "guest_off_its_site_Å": 0.12, "largest_move_of_a_host_atom_Å": 0.07, "the_cell's_moment_μB": 4, "moment_on_the_guest_μB": 3.63, "highest_filled_orbital": {"eV": 2.47, "percent_on_the_guest": 82}, "lowest_empty_orbital": {"eV": 5.57, "percent_on_the_guest": 2}}, "0": {"nearest_atoms_Å": {"O": [2.08, 2.15, 2.17, 2.17, 2.22, 2.24]}, "guest_off_its_site_Å": 0.3, "largest_move_of_a_host_atom_Å": 0.15, "the_cell's_moment_μB": 3, "moment_on_the_guest_μB": 3.22, "highest_filled_orbital": {"eV": 4.12, "percent_on_the_guest": 43}, "lowest_empty_orbital": {"eV": 5.58, "percent_on_the_guest": 2}}}}, "DD-RSH-CAM": {"moments_and_shares": "Hirshfeld's and Voronoi's, in our DFT code", "nearest_atoms_of_the_replaced_atom_Å": {"O": [2.06, 2.06, 2.06, 2.28, 2.29, 2.3]}, "by_charge": {"+4": {"nearest_atoms_Å": {"O": [1.93, 1.93, 2.04, 2.11, 2.56]}, "guest_off_its_site_Å": 0.13, "largest_move_of_a_host_atom_Å": 0.3, "the_cell's_moment_μB": 5, "moment_on_the_guest_μB": 4.39, "highest_filled_orbital": {"eV": -0.07, "percent_on_the_guest": 0}, "lowest_empty_orbital": {"eV": 3.66, "percent_on_the_guest": 2}}, "+3": {"nearest_atoms_Å": {"O": [1.91, 1.96, 1.97, 2.05, 2.06, 2.41]}, "guest_off_its_site_Å": 0.13, "largest_move_of_a_host_atom_Å": 0.27, "the_cell's_moment_μB": 4, "moment_on_the_guest_μB": 4.38, "highest_filled_orbital": {"eV": -0.07, "percent_on_the_guest": 0}, "lowest_empty_orbital": {"eV": 3.8, "percent_on_the_guest": 3}}, "+2": {"nearest_atoms_Å": {"O": [1.98, 1.98, 1.98, 2.09, 2.1, 2.11]}, "guest_off_its_site_Å": 0.13, "largest_move_of_a_host_atom_Å": 0.13, "the_cell's_moment_μB": 5, "moment_on_the_guest_μB": 4.4, "highest_filled_orbital": {"eV": -0.06, "percent_on_the_guest": 1}, "lowest_empty_orbital": {"eV": 6.41, "percent_on_the_guest": 51}}, "+1": {"nearest_atoms_Å": {"O": [2.08, 2.09, 2.09, 2.18, 2.19, 2.19]}, "guest_off_its_site_Å": 0.11, "largest_move_of_a_host_atom_Å": 0.07, "the_cell's_moment_μB": 4, "moment_on_the_guest_μB": 3.72, "highest_filled_orbital": {"eV": 2.2, "percent_on_the_guest": 83}, "lowest_empty_orbital": {"eV": 6.71, "percent_on_the_guest": 0}}, "0": {"nearest_atoms_Å": {"O": [2.02, 2.11, 2.13, 2.19, 2.23, 2.24]}, "guest_off_its_site_Å": 0.14, "largest_move_of_a_host_atom_Å": 0.08, "the_cell's_moment_μB": 3, "moment_on_the_guest_μB": 3.67, "highest_filled_orbital": {"eV": 5.1, "percent_on_the_guest": 3}, "lowest_empty_orbital": {"eV": 6.73, "percent_on_the_guest": 0}}, "-1": {"nearest_atoms_Å": {"O": [2.05, 2.12, 2.13, 2.19, 2.21, 2.22]}, "guest_off_its_site_Å": 0.14, "largest_move_of_a_host_atom_Å": 0.09, "the_cell's_moment_μB": 2, "moment_on_the_guest_μB": 3.64, "highest_filled_orbital": {"eV": 5.21, "percent_on_the_guest": 2}, "lowest_empty_orbital": {"eV": 6.68, "percent_on_the_guest": 0}}}}}, "structure": {"host": {"relaxed_in": "r²SCAN", "relaxed_by": "our DFT code", "cell": {"a": 5.137, "c": 13.801}, "sites": [["Li", "6a", 0, 0, 0], ["Ta", "6a", 0, 0, 0.2171], ["O", "18b", 0.0471, 0.3436, 0.286]], "starting_structure": "a measured one from the Crystallography Open Database"}, "defect_in_r²SCAN": {"supercell_vectors_Å": [[5.137, -8.898, 0.0], [-5.137, -8.898, 0.0], [-5.137, -2.966, -9.201]], "the_16_nearest_atoms_from_the_guest_by_charge_Å": {"+4": [["O", 1.63, -0.01, -0.84], ["O", -0.81, 1.43, -0.84], ["O", -0.84, -1.41, -0.84], ["O", 0.59, -1.32, 1.26], ["O", 0.84, 1.18, 1.26], ["O", -1.45, 0.15, 1.26], ["Ta", -0.01, 0.0, 2.87], ["Ta", 2.68, 1.52, 0.38], ["Ta", -0.04, -3.08, 0.38], ["Ta", -2.66, 1.57, 0.39], ["O", 1.51, -2.81, -0.93], ["O", -3.19, 0.1, -0.94], ["O", 1.67, 2.72, -0.93], ["Li", -2.59, -1.5, 1.95], ["Li", 2.59, -1.48, 1.96], ["Li", -0.01, 3.0, 1.95]], "+2": [["O", 1.82, 0.02, -0.72], ["O", -0.91, -1.58, -0.72], ["O", -0.93, 1.57, -0.71], ["O", 0.6, -1.39, 1.49], ["O", 0.9, 1.23, 1.5], ["O", -1.52, 0.18, 1.5], ["Ta", -0.01, 0.0, 2.98], ["Ta", 2.65, 1.52, 0.6], ["Ta", -0.02, -3.05, 0.59], ["Ta", -2.65, 1.54, 0.6], ["O", 1.54, -2.8, -0.74], ["O", 1.65, 2.75, -0.73], ["O", -3.21, 0.07, -0.74], ["Ta", 2.58, -1.54, -1.73], ["O", 1.01, -1.32, -3.04], ["Ta", 0.03, 3.01, -1.73]], "+1": [["O", -0.97, 1.62, -0.82], ["O", 1.9, 0.03, -0.82], ["O", -0.92, -1.66, -0.82], ["O", 0.64, -1.45, 1.45], ["O", 0.93, 1.28, 1.46], ["O", -1.58, 0.16, 1.46], ["Ta", 0.0, -0.01, 2.84], ["Ta", 2.64, 1.51, 0.5], ["Ta", -2.64, 1.52, 0.5], ["Ta", -0.01, -3.05, 0.5], ["O", 1.65, 2.75, -0.83], ["O", -3.21, 0.06, -0.84], ["O", 1.55, -2.82, -0.83], ["Ta", 0.01, 2.98, -1.8], ["Ta", 2.58, -1.51, -1.8], ["Ta", -2.59, -1.49, -1.8]], "0": [["O", 1.81, 0.05, -0.98], ["O", 0.57, -1.47, 1.44], ["O", -1.09, 1.61, -0.9], ["O", 0.78, 1.38, 1.47], ["O", -1.06, -1.69, -0.94], ["O", -1.73, 0.14, 1.38], ["Ta", -0.13, 0.02, 2.75], ["Ta", 2.42, 1.46, 0.4], ["Ta", -0.13, -2.96, 0.39], ["Ta", -2.74, 1.49, 0.41], ["O", 1.51, 2.75, -0.93], ["O", 1.43, -2.83, -0.94], ["Ta", 2.45, -1.53, -1.93], ["O", -3.35, 0.05, -0.94], ["Ta", -0.14, 2.96, -1.89], ["Li", 2.47, -1.51, 2.07]], "-1": [["O", 0.86, 1.41, 1.38], ["O", -1.66, 0.05, 1.37], ["O", 0.8, -1.47, 1.37], ["O", 1.92, 0.03, -1.06], ["O", -0.94, -1.68, -1.05], ["O", -0.99, 1.64, -1.05], ["Ta", 0.0, -0.01, 2.66], ["Ta", 2.49, 1.45, 0.29], ["Ta", 0.01, -2.89, 0.3], ["Ta", -2.52, 1.43, 0.3], ["O", 1.66, 2.78, -1.04], ["O", 1.56, -2.83, -1.04], ["O", -3.24, 0.05, -1.04], ["Ta", 0.02, 2.97, -2.01], ["Ta", 2.56, -1.51, -2.02], ["Ta", -2.59, -1.48, -2.01]]}}}, "notes": {"on all the methods": ["Charges from +4 to −1 were calculated, in a supercell of 80 atoms whose images lie 10.3 Å apart. There, at one mean-value k-point, away from Γ, VASP relaxed 85 defect structures with PBEsol, and then, with r²SCAN, the best at each charge that the defect held. A relaxation stops, often at its first step in the second functional, once it is predicted to gain under 4 meV more in the first or 8 meV in the second (16 after its first step), and that gain is counted. One that runs out of steps may have up to 50 meV left. The size correction (after Kumagai and Oba) uses a static permittivity of 34 to 39 by axis. Of the structures in PBEsol, 32 began from random distortions, at charges of +4, +3, +2, +1, 0 and −1. Where PBEsol left other forms near the best there, the lowest few were relaxed in r²SCAN too. That stage found no clearly lower state that is counted. Since the first supercell's size can decide between close structures, one more of them, at a charge of −1, was relaxed in r²SCAN in a larger one too. No clearly lower state came of that.", "Only the nearest neighbours are listed, so longer bonds may be left out.", "Every value leaves out spin–orbit coupling, which in r²SCAN narrows the host's gap by 0.12 eV (3%).", "The host was relaxed with its symmetry kept. On a coarser k-mesh that both codes took, VASP's gap with the supercell's PAW files differs from our DFT code's in HSE06 by −0.098 eV (−1.8%), and in DD-RSH-CAM by −0.198 eV (−3.0%). The conduction-band bottom is set by our DFT code's gap, so depths below it from VASP's cells would change by as much against VASP's own.", "DD-RSH-CAM's share of exact exchange comes from the electronic permittivity in r²SCAN, and wasn't made self-consistent. Fitted to the screening in the random-phase approximation on r²SCAN's bands, its inverse range is 1.42 Å⁻¹.", "The search can still miss a lower structure. In 91 settled defects of a random sample, twelve further random starting structures at each charge that they held lowered the least energy at some Fermi level by over 0.1 eV in 11, in r²SCAN's first supercell. The median of those falls was 0.4 eV (17% of the gap), and the largest 1.9 eV. Counting unstable charges too, 27 of 424 states fell by over 0.1 eV. This record's values include no such further random structures.", "To scale any error here, 0.1 eV is 1.8% of this crystal's gap in HSE06. The tests and other runs of ours that the methods' notes cite mostly used earlier builds of the programs."], "on r²SCAN": ["Aligned by the mean electrostatic potential, HSE06's valence-band top lies 0.72 eV below r²SCAN's, and its conduction-band bottom 0.38 eV above r²SCAN's, whose gap is 4.33 eV with the supercell's settings. Unless it is said below, a deep level stays put while those edges move, so its depth changes by that edge's shift.", "With r²SCAN, VASP also relaxed the states that are stable or nearly so in a larger supercell, of 190 atoms whose images lie 13.7 Å apart, and corrected them likewise. That changed their energies by −0.04 eV at +4, −0.02 eV at +3, +0.01 eV at +2, −0.01 eV at +1, −0.01 eV at 0 and −0.03 eV at −1. The results include those changes, while the structures and the relaxation that follows a capture are the first cell's. Any other charge takes the change of the nearest one that was repeated. Counting from the valence-band top, the first cell alone gave (+4/+2) at 1.34 eV; (+2/+1) at 3.33 eV; (+1/0) at 4.61 eV; (0/−1) at 5.07 eV.", "The level (+4/+2) takes more than one electron at once, but there the charge +3 lies 0.08 eV higher, so near that a negative U isn't shown.", "At a charge of +1, with four unpaired electrons and 91% of the atoms' spin on one Fe, it has 6 O at 2.06 to 2.15 Å, where Li had 6 O at 2.04 to 2.28 Å. At a charge of 0, with three unpaired electrons and 85% of the atoms' spin on one Fe, it has 6 O at 2.06 to 2.22 Å, where Li had 6 O at 2.04 to 2.28 Å, and lies 0.3 Å off the site. At a charge of +2, with five unpaired electrons and 85% of the atoms' spin on one Fe, it has 6 O at 1.95 to 2.15 Å, where Li had 6 O at 2.04 to 2.28 Å. At a charge of −1, with two unpaired electrons and 73% of the atoms' spin on one Fe, it has 6 O at 2.15 to 2.19 Å, where Li had 6 O at 2.04 to 2.28 Å, and lies 0.4 Å off the site. At a charge of +4, with three unpaired electrons and 82% of the atoms' spin on one Fe, it has 6 O at 1.83 to 1.93 Å, where Li had 6 O at 2.04 to 2.28 Å, and lies 0.3 Å off the site.", "At a charge of +1 the defect can capture a hole from the valence-band top, which frees 3.31 eV. The atoms then move, by 1.8 amu^½ Å in mass-weighted distance, and give 0.94 eV to phonons, so the emission peaks at 2.37 eV. Of that relaxation, 0.42 eV is the correction for the cell's size, mostly for the ions' polarisation beyond it. The motion and its forces are only those within the cell. By the forces that set off that motion, the phonons' mean energy is 69 meV, and so the Huang–Rhys factor is 14. That makes the band 0.60 eV wide at half its height in the cold, and 0.64 eV at 300 K. The two states' parabolas cross 1.5 eV up, which is the classical barrier to capture without light. Any error in HSE06's gap passes into these energies. Stiff modes rule the phonons' mean energy, so the Huang–Rhys factor is a lower bound. This isn't the light of a transition within Fe's own d or f shells, which wasn't calculated. The hole is taken from its band's edge, though by this method it first traps itself in this crystal, by 0.79 eV, which would lower the zero-phonon line by as much. In our tests of an earlier version of this method in GaN, emission peaks were 0.15 to 0.9 eV too low, or 4 to 26% of its gap.", "Where Fe has a partly filled d or f shell, its levels are less sure, since r²SCAN misplaces such a shell. The search stops at a charge of +4, though the defect may have more electrons to lose. So a level may be missing, and the formation energy too high where the Fermi level is low. Runs beyond it were made, but some didn't settle or moved atoms too far out for this cell.", "O₂ is taken as no richer than at 1000 K and 1 bar, and all else is at 0 K. With the Fermi level less than 3.35 eV above the valence-band top its energy is below zero, so it would form until it had pushed the Fermi level back.", "In such a compound of Ta, HSE06's gap may be too wide as well as too narrow, and the levels' depths err with it. The edges' error also passes into the formation energies of charged states, and of those with a shallow or localised carrier.", "The chemical potentials rest on energies at 0 K in r²SCAN, by our DFT code, of the elements, the host and any competing phases, each relaxed within its symmetry and searched for lower magnetic states in small cells. Those phases were picked from lists of known and predicted crystals by earlier calculations and learned potentials' estimates, so one may have been missed. Unmeasured cells that seem to be only the host with a little of the guest weren't counted."], "on HSE06": ["Our DFT code then relaxed the perfect cell and eleven of the defect's structures in HSE06, on the same lattice. The perfect cell's atoms moved by up to 0.02 Å, which gained 0.08 eV, and the defect's structures were given the same moves beforehand. The valence-band top and the gap of 5.43 eV are HSE06's by our DFT code for the crystal's own cell, whose atoms were relaxed likewise, but on a k-mesh and with its symmetry kept. That narrowed the gap by 0.01 eV.", "At each structure's end our DFT code searched for a lower electronic state, with the net spin free. The atoms were held in that search, so it can miss a state that is lower only once they have moved. For the states that count it found none more than 0.03 eV lower.", "At a charge of +4 the defect was also relaxed from the structure and spin that it has in DD-RSH-CAM, which gave no clearly lower state that it holds tightly. At a charge of +3 the defect was also relaxed from the structure and spin that it has in DD-RSH-CAM, which gave no clearly lower state that it holds tightly. At a charge of 0 the defect was also relaxed from the structure and spin that it has in DD-RSH-CAM, which gave no clearly lower state that it holds tightly. At a charge of −1 the defect was also relaxed from the structure and spin that it has in DD-RSH-CAM, which gave no clearly lower state that it holds tightly.", "With r²SCAN, VASP also relaxed the states that are stable or nearly so in a larger supercell, of 190 atoms whose images lie 13.7 Å apart, and corrected them likewise. That changed their energies by −0.04 eV at +4, −0.02 eV at +3, +0.01 eV at +2, −0.01 eV at +1, −0.01 eV at 0 and −0.03 eV at −1. HSE06 wasn't run in that cell, and its energies at those charges are given the same changes. Any other charge takes the change of the nearest one that was repeated.", "As the Fermi level rises through the gap, the defect's charge goes from +4 to +2, then +1, then 0. (+4/+2) lies 0.82 eV above the valence-band top and 4.61 eV below the conduction-band bottom. It takes more than one electron at once, but there the charge +3 lies 0.04 eV higher, so near that a negative U isn't shown. (+2/+1) lies 3.11 eV above the valence-band top and 2.31 eV below the conduction-band bottom. (+1/0) lies 5.09 eV above the valence-band top and 0.34 eV below the conduction-band bottom. No negative state was found to be stable in the gap.", "Counting from the valence-band top, the study from r²SCAN's energies, in HSE06's gap of 5.44 eV on r²SCAN's structure, has (+4/+2) at 1.36 eV; (+2/+1) at 3.31 eV; (+1/0) at 4.62 eV; (0/−1) at 5.04 eV.", "At a charge of +1, with four unpaired electrons and 91% of the atoms' spin on one Fe, it has 6 O at 2.06 to 2.19 Å, where Li had 6 O at 2.05 to 2.29 Å. At a charge of +2, with five unpaired electrons and 84% of the atoms' spin on one Fe, it has 6 O at 1.96 to 2.13 Å, where Li had 6 O at 2.05 to 2.29 Å. At a charge of 0, with three unpaired electrons and 84% of the atoms' spin on one Fe, it has 6 O at 2.08 to 2.24 Å, where Li had 6 O at 2.05 to 2.29 Å, and lies 0.3 Å off the site.", "In HSE06 some of the charge is in a band at a charge of −1, so that state is left out.", "The defect's own relaxation in HSE06 gained 0.05 eV at +4, 0.03 eV at +3, 0.02 eV at +2, 0.03 eV at +1 and 0.03 eV at 0.", "At a charge of +1 the defect can capture a hole from the valence-band top, which frees 3.11 eV. The atoms then move, by 1.6 amu^½ Å in mass-weighted distance, and give 1.08 eV to phonons, so the emission peaks at 2.04 eV. Of that relaxation, 0.42 eV is the correction for the cell's size, mostly for the ions' polarisation beyond it. The motion and its forces are only those within the cell. By the forces that set off that motion, the phonons' mean energy is 70 meV, and so the Huang–Rhys factor is 15. That makes the band 0.65 eV wide at half its height in the cold, and 0.69 eV at 300 K. The two states' parabolas cross 0.96 eV up, which is the classical barrier to capture without light. Any error in HSE06's gap passes into these energies. Stiff modes rule the phonons' mean energy, so the Huang–Rhys factor is a lower bound. This isn't the light of a transition within Fe's own d or f shells, which wasn't calculated. This hybrid's light, as it's calculated here, wasn't checked against measurement.", "Where Fe has a partly filled d or f shell, its levels are less sure, since its starting structures and spins come from semilocal functionals, and a hybrid too can misplace such a shell. The search stops at a charge of +4, though the defect may have more electrons to lose. So a level may be missing where the Fermi level is low. Runs beyond it were made, but some didn't settle or moved atoms too far out for this cell.", "These further numbers aren't settled. A state at a charge of −1 isn't counted, since some of the charge is in a band. If it is counted, then by HSE06's own states, at +4, +3, +2, +1, 0 and −1, (0/−1) lies 0.16 eV below the conduction-band bottom. The energy of so spread an electron depends on the cell. At its one k-point, the perfect crystal's lowest empty level lies 0.20 eV above the conduction-band bottom, and the electron gains up to 0.16 eV by exchange with itself.", "In such a compound of Ta, HSE06's gap may be too wide as well as too narrow, and the levels' depths err with it."], "on DD-RSH-CAM": ["Our DFT code then relaxed the perfect cell and ten of the defect's structures in DD-RSH-CAM, on the same lattice. The perfect cell's atoms moved by up to 0.04 Å, which gained 0.30 eV, and the defect's structures were given the same moves beforehand. The valence-band top and the gap of 6.54 eV are DD-RSH-CAM's by our DFT code for the crystal's own cell, whose atoms were relaxed likewise, but on a k-mesh and with its symmetry kept. That narrowed the gap by 0.01 eV. DD-RSH-CAM's share of exact exchange falls from 100% at short range to 22% at long range, which is the inverse of the crystal's electronic permittivity, and is half way between at 0.3 Å. Where a band edge is made of d levels whose shell isn't full, DD-RSH-CAM's gap can be far too wide: by 1 to 3 eV in the monoxides from MnO to NiO (Liu et al., 2020, J. Phys.: Condens. Matter 32, 015502). In our tests it is 0.7 eV too wide in TiO₂, whose shell is empty, and in LiCoO₂, whose cobalt has no moment, it is 6.5 eV where HSE06 gives 4.2.", "At each structure's end our DFT code searched for a lower electronic state, with the net spin free. The atoms were held in that search, so it can miss a state that is lower only once they have moved. At a charge of +4 the state that counts is that search's, with five unpaired electrons, and lies 0.06 eV below the state with three unpaired electrons from which the search began, which is part of its gain on relaxing.", "At a charge of +4 the defect was also relaxed from the structure and spin that it has in HSE06, which didn't finish soundly. At a charge of +3 the defect was also relaxed from the structure and spin that it has in HSE06, which gave no clearly lower state that it holds tightly. At a charge of 0 the defect was also relaxed from the structure and spin that it has in HSE06, which gave no clearly lower state that it holds tightly.", "With r²SCAN, VASP also relaxed the states that are stable or nearly so in a larger supercell, of 190 atoms whose images lie 13.7 Å apart, and corrected them likewise. That changed their energies by −0.04 eV at +4, −0.02 eV at +3, +0.01 eV at +2, −0.01 eV at +1, −0.01 eV at 0 and −0.03 eV at −1. DD-RSH-CAM wasn't run in that cell, and its energies at those charges are given the same changes. Any other charge takes the change of the nearest one that was repeated.", "As the Fermi level rises through the gap, the defect's charge goes from +4 to +3, then +2, then +1, then 0, then −1. (+4/+3) lies 1.12 eV above the valence-band top and 5.42 eV below the conduction-band bottom. (+3/+2) lies 1.18 eV above the valence-band top and 5.37 eV below the conduction-band bottom. (+2/+1) lies 4.25 eV above the valence-band top and 2.29 eV below the conduction-band bottom. (+1/0) lies 6.08 eV above the valence-band top and 0.46 eV below the conduction-band bottom. (0/−1) lies 6.19 eV above the valence-band top and 0.36 eV below the conduction-band bottom.", "Counting from the valence-band top, the study from r²SCAN's energies, in HSE06's gap of 5.4 eV, has (+4/+2) at 1.36 eV; (+2/+1) at 3.31 eV; (+1/0) at 4.62 eV; (0/−1) at 5.04 eV. That puts (+4/+2) 4.07 eV, (+2/+1) 2.12 eV, (+1/0) 0.82 eV and (0/−1) 0.39 eV below HSE06's conduction-band bottom.", "At a charge of +1, with four unpaired electrons and 93% of the atoms' spin on one Fe, it has 6 O at 2.08 to 2.19 Å, where Li had 6 O at 2.06 to 2.29 Å. At a charge of +2, with five unpaired electrons and 88% of the atoms' spin on one Fe, it has 6 O at 1.98 to 2.11 Å, where Li had 6 O at 2.06 to 2.29 Å. At a charge of 0, with three unpaired electrons and 78% of the atoms' spin on one Fe, it has 6 O at 2.02 to 2.24 Å, where Li had 6 O at 2.06 to 2.29 Å. At a charge of +3, with four unpaired electrons and 76% of the atoms' spin on one Fe, it has 6 O at 1.91 to 2.41 Å, where Li had 6 O at 2.06 to 2.29 Å. At a charge of −1, with two unpaired electrons and 66% of the atoms' spin on one Fe, it has 6 O at 2.05 to 2.22 Å, where Li had 6 O at 2.06 to 2.29 Å.", "The defect's own relaxation in DD-RSH-CAM gained 1.17 eV at +4, 0.65 eV at +3, 0.06 eV at +2, 0.03 eV at +1, 0.31 eV at 0 and 0.68 eV at −1.", "At a charge of +1 the defect can capture a hole from the valence-band top, which frees 4.25 eV. The atoms then move, by 1.6 amu^½ Å in mass-weighted distance, and give 1.18 eV to phonons, so the emission peaks at 3.07 eV. Of that relaxation, 0.41 eV is the correction for the cell's size, mostly for the ions' polarisation beyond it. The motion and its forces are only those within the cell. By the forces that set off that motion, the phonons' mean energy is 72 meV, and so the Huang–Rhys factor is 17. That makes the band 0.69 eV wide at half its height in the cold, and 0.73 eV at 300 K. The two states' parabolas cross 2.0 eV up, which is the classical barrier to capture without light. Any error in DD-RSH-CAM's gap passes into these energies. Stiff modes rule the phonons' mean energy, so the Huang–Rhys factor is a lower bound. This isn't the light of a transition within Fe's own d or f shells, which wasn't calculated. This hybrid's light, as it's calculated here, wasn't checked against measurement.", "Where Fe has a partly filled d or f shell, its levels are less sure, since its starting structures and spins come from semilocal functionals, and a hybrid too can misplace such a shell. The search stops at a charge of +4, though the defect may have more electrons to lose. So a level may be missing where the Fermi level is low. Runs beyond it were made, but some didn't settle or moved atoms too far out for this cell.", "The charges +3 and 0 are stable by 0.06 eV at most, which is within this method's error, so they may not all be stable.", "The search can miss holes that are trapped on separate anions, and the hybrid was given a further start for them only where its notes say so, on one choice of atoms. So a state with several holes may lie lower than any here, by some tenths of an eV or more, which would move or add levels on the valence band's side."]}, "run_times": ["HSE06 single point, with a search for lower states, in our DFT code, 2 runs (80 atoms): 482 to 567 s each on 8 vCPUs (AMD EPYC).", "HSE06 relaxation, with a search for lower states, in our DFT code, 12 runs (80 atoms): 239 to 4,530 s each on 8 vCPUs (AMD EPYC, Intel Xeon).", "HSE06 band edges of the host in our DFT code (10 atoms): 16 s on 16 vCPUs (AMD EPYC).", "HSE06 relaxation of the host's own cell in our DFT code (10 atoms): 72 s on 8 vCPUs (Intel Xeon).", "HSE06 band edges of the host in our DFT code (10 atoms): 183 s on 8 vCPUs (Intel Xeon).", "DD-RSH-CAM single point, with a search for lower states, in our DFT code, 2 runs (80 atoms): 613 to 822 s each on 8 vCPUs (AMD EPYC, Intel Xeon).", "DD-RSH-CAM relaxation, with a search for lower states, in our DFT code, 11 runs (80 atoms): 610 to 19,949 s each on 8 vCPUs (AMD EPYC, Intel Xeon).", "DD-RSH-CAM band edges of the host in our DFT code (10 atoms): 32 s on 16 vCPUs (AMD EPYC).", "DD-RSH-CAM relaxation of the host's own cell in our DFT code (10 atoms): 115 s on 8 vCPUs (AMD EPYC).", "DD-RSH-CAM band edges of the host in our DFT code (10 atoms): 120 s on 8 vCPUs (AMD EPYC).", "DD-RSH-CAM relaxation, with a search for lower states, in our DFT code, which ended unfinished: 21,720 s on 8 vCPUs (Intel Xeon).", "HSE06 single point of a reference in our DFT code, 2 runs (1 atoms): 10 to 72 s each on 8 vCPUs (AMD EPYC).", "r²SCAN single point, with a search for lower states, in our DFT code, 6 runs (80 atoms): 68 to 485 s each on 8 vCPUs (AMD EPYC, Intel Xeon).", "r²SCAN single point of a reference in our DFT code, 2 runs (1 atoms): 3 to 8 s each on 8 vCPUs (AMD EPYC)."]}